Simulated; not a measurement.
{"formula": "YFeNiSi2", "space_group": "I-4m2", "property": "magnetocrystalline anisotropy and orbital moments", "method": {"name": "r²SCAN with spin–orbit coupling, in the projected form, by second variation, summed by tetrahedra", "program": "dft", "known_error": "On 20 ferromagnetic metals in our tests, given their measured structures and orders, it had the measured easy direction for 16 and the anisotropy constant within a factor of two for 10, but another order can reverse its sign. r²SCAN has no unique form for spins that can tilt. On 60 random magnets with small cells, in the DFT code but with smearing, older PAW data and coarser k-meshes, the spin–orbit part in its multicollinear form, which we trust less, differed from the projected form's by a median of 21%, and had the other sign for 6. In the projected form, second variation came within 10% of self-consistent runs for 56 of the 58 of those that had both."}, "notes": ["The anisotropy is for 0 K, and includes the dipolar energy. We haven't tested the orbital moments against measurements.", "The remaining notes are on the crystal's structure and ground state.", "r²SCAN puts the magnetic metals Cr, Fe and Co too low in energy beside many of their compounds, so one that has been made can seem unstable, most of all where that element is among its competing phases.", "r²SCAN can give a metal moments that are too large, or that the real one lacks, and can choose the wrong order."], "values": {"anisotropy_constant_MJ_per_m3": -0.37, "anisotropy_energy_meV_per_magnetic_atom": -0.17, "easy_plane_at_right_angles_to": "c", "direction_is_clear_of_the_k_point_error": true, "orbital_moments_μB": {"spins along c": {"Fe": 0.035, "Ni": 0.001}, "spins along [1 −1 0]": {"Fe": 0.047, "Ni": 0.004}}}, "structure": {"cell": {"a": 3.969, "c": 9.572}, "sites": [["Y", "2a", 0, 0, 0], ["Fe", "2c", 0, 0.5, 0.25], ["Ni", "2d", 0, 0.5, 0.75], ["Si", "4e", 0, 0, 0.3705]], "relaxed_in": "r²SCAN", "starting_structure": "a calculated one from the Alexandria database"}, "ground_state": {"method": "r²SCAN", "program": "dft", "energy_above_hull_meV_per_atom": 10, "magnetic_order": "antiferromagnetic"}, "notes_on_the_results": {"notes": ["In the calculated order, spins are opposed in all of the Fe–Fe pairs at 3.97 Å and in half at 5.55 Å. The real crystal's pattern can be another.", "Spin–orbit coupling is added to the collinear state by second variation. In r²SCAN the spin moments within atomic spheres are Fe ±1.90 μB.", "The spins lie in the plane at right angles to c. Along c they cost 0.172 meV per magnetic atom more, so K = −0.365 MJ/m³, to within about 0.005 from the k-points and how they are summed. The order has less symmetry than the crystal, and this is for the domain whose spins are reversed by the shortest step along [1 −1 1] and kept by that along [111].", "In meV per magnetic atom, the energy along [1 −1 0] less that along c is made of −0.171 from spin–orbit coupling in second variation with smearing, −0.005 from removing the smearing and +0.004 from the dipolar fields between the atoms (without a sample's shape). Half the change in each element's spin–orbit energy is Y −0.029, Fe −0.118, Ni −0.021, Si −0.001. That splits what two elements cause together equally between them, and would add up to the first part if second order were exact.", "Orbital moments are means over a site's atoms, projected on orthogonalised (Löwdin) atomic orbitals, in second variation, and positive where parallel to the atom's spin.", "The dipolar part is summed over the spin density of the run without spin–orbit coupling. It leaves out each atom's field on itself, taking an atom to be all the points that lie nearest to it.", "In its projected form, r²SCAN sees the spin density only along the direction that is being tested, so a tilt of the spins away from that direction has no exchange field.", "The finest k-mesh has 2,048 points. The directions' energies are summed on it by tetrahedra, which have no smearing but converge more slowly with the k-mesh. The density, the spin and orbital moments and the elements' shares have a Gaussian smearing of 0.1 eV. The PAW data and the cutoff, of 561 eV, are the defaults of the DFT code."]}, "run_times": {"this_property": ["r²SCAN single point (10 atoms, 256 k-points, spin-polarised): 75 s on 4 vCPUs (Intel Xeon).", "NumPy and SciPy, dipolar sum over the spin density: 10 s on 4 vCPUs (Intel Xeon).", "r²SCAN single point with force-theorem magnetic anisotropy, continued from the converged state, 2 runs (10 atoms, 256 k-points, spin-polarised): 4.4 min and 11 min (2,048-point k-mesh for the non-self-consistent bands) on 4 vCPUs (Intel Xeon).", "Together these used 67 vCPU-minutes."]}}